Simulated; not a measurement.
{"formula": "SrZr4(AsO4)6", "space_group": "R-3", "property": "doping limits", "method": {"name": "r²SCAN supercells of the charged native defects, at one k-point, corrected for their size, and set against HSE06's band edges", "program": "VASP 6.6.1, with our DFT code for the band edges and the permittivity, and pydefect 0.10.1 for the correction", "known_error": "Where two crystals' limits differed by 0.75 eV or more, the one with the lower value had reached the higher measured carrier density in 26 of 26 p-type pairs, mostly against three oxides, and 36 of 47 n-type ones, and in wide gaps the limits can be too hopeful by 0.7 eV or more."}, "notes": ["The limits are from vacancies of Sr, Zr, As and O; the vacancy of a whole AsO₄ ion; interstitial Sr, Zr, As and O; the antisites O on Sr, O on Zr, O on As, Sr on O, Zr on O, Zr on Sr, As on O, As on Sr, As on Zr, Sr on Zr and Zr on As. Of the sites of O, only three were calculated. Net charges are in brackets, with any spin. With its electrons paired, each is taken at its usual charges, or, if it has none, at growing charges of both signs, up to one that is too great for it, and beyond 4 only as far as its ions' full charges lead. Unpaired electrons are tried where one of those states has a level for them. A listed state needn't be the defect's stable one anywhere in the gap, and at a high charge may include carriers that the host traps beside it. No molecular ion was calculated as an interstitial. The supercell has 105 atoms, and its images lie 9.6 Å apart. There, at one mean-value k-point, away from Γ, VASP relaxed 180 defect structures with PBEsol, and then, with r²SCAN, each defect's best at each charge that it held. A relaxation stops, often at its first step in the second functional, once it is predicted to gain under 4 meV more in the first or 8 meV in the second, and that gain is counted. One that runs out of steps may have up to 50 meV left. The size correction (after Kumagai and Oba) uses a static permittivity of 9.4 to 12.5 by axis.", "A limit is the Fermi level at which the first of these native defects costs nothing, and says nothing of whether a dopant dissolves or is shallow.", "Aligned by the mean electrostatic potential, HSE06's valence-band top lies 0.81 eV below r²SCAN's, and its conduction-band bottom 0.44 eV above r²SCAN's, whose gap is 5.15 eV with the supercell's settings. HSE06 can make a gap this wide too narrow, and both limits too hopeful. In our tests the limits were up to 0.7 eV too hopeful in main-group oxides and nitrides, and the gaps fell shortest in salts, while those of titanates and a tantalate were about right. The chemical potentials are bounded by the crystal's competing phases, calculated in our DFT code with r²SCAN at 0 K, and by O₂ at 1000 K and 1 bar, with free energies from CODATA and the NIST-JANAF tables. Any lower form of its own formula is ignored.", "The remaining notes are on the crystal's structure and ground state.", "The gap in r²SCAN is typically 20 to 30% too narrow, by our tests."], "structure": {"cell": {"a": 8.992, "c": 24.056}, "sites": [["Sr", "3a", 0, 0, 0], ["Zr", "6c", 0, 0, 0.1469], ["Zr", "6c", 0, 0, 0.3561], ["As", "18f", 0.0073, 0.287, 0.7477], ["O", "18f", 0.0131, 0.1811, 0.0862], ["O", "18f", 0.0019, 0.8111, 0.192], ["O", "18f", 0.0727, 0.2191, 0.4016], ["O", "18f", 0.0805, 0.216, 0.696]], "relaxed_in": "r²SCAN", "starting_structure": "a calculated one from the Materials Project"}, "values": {"host_band_gap_eV": 6.4, "p_type_limit_above_valence_band_eV": null, "n_type_limit_below_conduction_band_eV": null, "growth_for_these_limits": "the best for each doping", "are_only_lower_bounds": true}, "ground_state": {"method": "r²SCAN", "program": "our DFT code", "energy_above_hull_meV_per_atom": 0, "magnetic_order": "none"}, "notes_on_the_results": {"notes": ["p-type limit: not settled, since a calculation gave no energy for interstitial Zr (4+), which might pin first. The structures that did settle put it at 2.33 eV or more, counted from the valence-band top into the gap. With the Fermi level at that value, interstitial Sr (2+) costs nothing. This is with chemical potentials, counted from the elements at 0 K, of −7.39 eV for Sr, −9.27 eV for Zr, −1.78 eV for As and −1.10 eV for O, in equilibrium with O₂ gas at 1000 K and 1 bar, solid Zr₂O(AsO₄)₂ (structure by analogy) and solid ZrAs₂O₇ (structure by analogy). The limit depends on how stable solid Zr₂O(AsO₄)₂ and solid ZrAs₂O₇ really are, for which only a predicted structure was used.", "In that growth, with the Fermi level at the valence-band top, the formation energies, in the order in which the donors would pin it, are −4.66 eV for interstitial Sr (2+), −5.02 eV for interstitial As (3+), −3.26 eV for the O vacancy (2+), −5.92 eV for Sr on O (4+), −7.28 eV for As on O (5+), −2.78 eV for Sr on O (2+), −5.55 eV for Zr on O (4+), −3.97 eV for the AsO₄ vacancy (3+), −3.96 eV for Sr on O (3+, spin 1/2), −4.98 eV for As on O (4+, spin 1/2), −3.71 eV for As on O (3+), −1.21 eV for As on Zr (+), −5.87 eV for Zr on O (5+, spin 1/2), −6.70 eV for Zr on O (6+), −1.94 eV for Zr on Sr (2+), −0.95 eV for As on Sr (+), −1.84 eV for interstitial As (2+, spin 1/2), −2.12 eV for Zr on O (3+, spin 1/2), −0.18 eV for interstitial Sr (+, spin 1/2), −0.35 eV for Zr on O (2+), −0.34 eV for As on O (2+, spin 1/2), 1.47 eV for Sr on O (+, spin 1/2), 1.52 eV for Zr on Sr (+, spin 1/2), 6.08 eV for O on As (3+, spin 1), 2.24 eV for As on O (+), 6.69 eV for O on As (2+, spin 1/2), 7.49 eV for O on Zr (2+, spin 1), 3.77 eV for Zr on O (+, spin 1/2), 5.66 eV for O on Sr (+, spin 1/2) and 8.80 eV for O on Zr (+, spin 1/2). For a lower form of Zr on O (6+) there is only a rough estimate from PBEsol, by which it would pin the Fermi level later. Interstitial Sr (2+) has 6 O at 2.59 to 2.66 Å.", "n-type limit: not settled, since a calculation gave no energy for the As vacancy (5−) and interstitial O (2−), which might pin first. The structures that did settle put it at 2.48 eV or more, counted from the conduction-band bottom into the gap. With the Fermi level at that value, the Sr vacancy (2−) costs nothing. This is with chemical potentials, counted from the elements at 0 K, of −6.15 eV for Sr, −7.94 eV for Zr, −0.70 eV for As and −1.64 eV for O, in equilibrium with solid SrAs₂O₆ from the Materials Project, solid As₂O₃ from the Materials Project and solid ZrO₂ from the Materials Project.", "In that growth, with the Fermi level at the conduction-band bottom, the formation energies, in the order in which the acceptors would pin it, are −4.97 eV for the Sr vacancy (2−), −3.81 eV for Sr on Zr (2−), −5.04 eV for O on Sr (4−), −4.90 eV for the Zr vacancy (4−), −1.16 eV for As on Zr (−), −0.85 eV for Zr on As (−), −3.11 eV for Sr on O (4−), −2.29 eV for O on Sr (3−, spin 1/2), −3.54 eV for O on Zr (5−, spin 1/2), −2.05 eV for As on O (3−), −3.83 eV for O on Zr (6−), −1.79 eV for the Zr vacancy (3−, spin 1/2), −2.99 eV for O on As (5−), −1.08 eV for O on Sr (2−), −1.17 eV for Sr on O (3−, spin 1/2), −1.09 eV for O on Zr (4−), −0.53 eV for Zr on O (2−), −0.91 eV for O on As (4−, spin 1/2), −0.33 eV for As on O (2−, spin 1/2), −0.13 eV for O on Zr (3−, spin 1/2), 0.02 eV for Sr on O (2−), 1.00 eV for O on As (3−), 0.93 eV for the Sr vacancy (−, spin 1/2), 1.05 eV for Sr on Zr (−, spin 1/2), 3.14 eV for O on Zr (2−), 1.61 eV for As on O (−), 3.54 eV for O on As (2−, spin 1/2), 2.49 eV for Zr on O (−, spin 1/2), 2.60 eV for O on Sr (−, spin 1/2), 7.11 eV for O on Zr (−, spin 1/2) and 7.65 eV for O on As (−). For a lower form of O on Zr (4−), a lower form of Sr on O (2−) and Zr on O (4−) there is only a rough estimate from PBEsol, by which each would pin the Fermi level later. Around the Sr vacancy (2−), its 6 nearest O (at first 2.60 Å away) move about 0.15 Å outwards.", "The O vacancy (+), interstitial As (5+), interstitial As (4+), O on Sr (2+), O on Zr (4+), As on O (7+), As on O (6+), As on Sr (3+) and As on Sr (2+) are left out, since each doesn't hold that charge here, and takes electrons from the valence band or from distant atoms. Sr on O (−) is left out, since it doesn't hold that charge here, and gives electrons to the conduction band or to distant atoms. O on Zr (3+), O on As (+) and O on As (7−) are left out, since each gave no energy, so a limit may in truth lie deeper in the gap. Whether a defect holds a charge was tested only in PBEsol or r²SCAN, so a state that is left out might be held with the Fermi level between r²SCAN's band edge and HSE06's. One of the runs for each of O on Zr (2+, spin 1), O on Zr (4+), O on As (3+, spin 1), As on O (3+), As on O (5+), O on Sr (4−), O on Zr (2−), O on Zr (4−), O on Zr (6−), O on As (5−) and Zr on O (2−) gave no usable energy, so a cheaper form may have been missed. A hole or an electron in a wide orbital that is made of a band's own states is taken to move with that band's edge from r²SCAN to HSE06. The formation energies above include that change, which is 0.81 eV for O on Sr (+, spin 1/2) and 0.81 eV for the Sr vacancy (−, spin 1/2)."]}, "run_times": {"this_property": ["Our DFT code, r²SCAN single point (35 atoms, 16 k-points): 10 s on 4 vCPUs (AMD EPYC).", "Our DFT code, HSE06 single point with band energies (35 atoms, 16 k-points, bands at 2 k-points): 2.6 min on 16 vCPUs (AMD EPYC).", "Our DFT code, r²SCAN single point with band energies (35 atoms, 50 k-points, bands at 4 k-points): 12 s on 16 vCPUs (AMD EPYC).", "Our DFT code, r²SCAN DFPT Γ-point phonons, permittivity and Born charges with their ground state (35 atoms, 16 k-points, further k-points of its own for the field's response): 83 s on 16 vCPUs (AMD EPYC).", "pydefect, finite-size charge corrections, 221 runs: 2 to 5 s each on 4 vCPUs, summing to 10 min.", "Its runs, timed or not, include those on the perfect crystal, and any on an element, but not those behind its hull of competing phases."]}}